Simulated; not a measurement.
{"formula": "Ag2HgSnTe2Se2", "space_group": "Fmm2", "property": "band gap", "method": {"name": "HSE06, without phonons or spin–orbit coupling, but for the values that name the coupling", "program": "dft", "known_error": "In our tests on 80 compounds of Cu or Ag, HSE06 missed the measured gap by 0.35 eV on average, and was usually too narrow."}, "notes": ["The change that spin–orbit coupling makes to the gap is from HSE06 made self-consistent with it.", "The remaining notes are on the crystal's structure and ground state.", "r²SCAN+rVV10 puts Cu's and Ag's filled d levels too high, so such a compound's gap is typically 0.6 to 1.1 eV too narrow, and can close."], "caution": "Some of these results are doubtful; see the notes after them.", "values": {"band_gap_eV": 0.15, "gap_type": "direct", "valence_top_at": "Γ", "conduction_bottom_at": "Γ", "least_direct_gap_eV": 0.15, "band_gap_with_spin_orbit_eV": 0.0}, "structure": {"cell": {"a": 8.687, "b": 8.952, "c": 12.519}, "sites": [["Ag", "8b", 0.25, 0.25, 0], ["Hg", "4a", 0, 0, 0.2336], ["Sn", "4a", 0, 0, 0.7296], ["Te", "8c", 0, 0.2447, 0.8641], ["Se", "8d", 0.2409, 0, 0.6086]], "relaxed_in": "r²SCAN+rVV10", "starting_structure": "a calculated one from the Open Quantum Materials Database"}, "ground_state": {"method": "r²SCAN+rVV10", "program": "dft", "energy_above_hull_meV_per_atom": 47, "band_gap_eV": 0.0, "band_gap_with_spin_orbit_eV": 0.0, "magnetic_order": "none"}, "notes_on_the_results": {"notes": ["With the coupling, any gap is under 0.05 eV."]}, "run_times": {"this_property": ["HSE06 single point with band energies, 8 runs (8 atoms): from 38 s (45 k-points, bands at 4 k-points) to 62 s (75 k-points, bands at 4 k-points) on 16 vCPUs (AMD EPYC), summing to 6.8 min.", "HSE06 single point, 2 runs (8 atoms): 52 s (45 k-points) and 79 s (75 k-points) on 16 vCPUs (AMD EPYC).", "HSE06+SOC single point with band energies, 9 runs (8 atoms, 45 k-points): from 3.6 min (bands at 2 k-points) to 7.6 min (bands at 17 k-points) on 32 vCPUs (AMD EPYC), summing to 49 min.", "Together these used 28 vCPU-hours."]}}